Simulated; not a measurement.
{"formula": "Cu3OF5", "space_group": "P-1", "property": "electric field gradients and quadrupole couplings", "method": {"name": "r²SCAN", "program": "dft", "known_error": "In our tests on 74 crystals, none a known magnet or with a U, 83 quadrupole couplings lay typically 10% from the measured ones, but small ones can be far off, and in four salts with nearly degenerate d orbitals Fe's Mössbauer splittings were mostly 1.6 to 3 times too large."}, "notes": ["The gradients are for atoms at rest. Vzz is the tensor's principal value of largest size. A coupling is the size of eQVzz/h, for the isotope's tabulated quadrupole moment Q (Stone, IAEA, INDC(NDS)-0833, 2021). A site's number counts its element's sites in the structure's order.", "The gradients are those of the magnetic state, whose order, uneven filling of the orbitals or slight distortion can give a site a gradient or an asymmetry that the structure's symmetry forbids. Where it makes a site's atoms differ, the largest is given. An NQR line leaves out the hyperfine field of that order, which would split it.", "The remaining notes are on the crystal's structure and ground state.", "r²SCAN can choose the wrong magnetic order, or give one to a crystal that really has none."], "caution": "Some of these results are doubtful; see the notes after them.", "structure": {"cell": {"a": 5.265, "b": 5.647, "c": 7.113, "alpha": 78.88, "beta": 75.46, "gamma": 73.93}, "sites": [["Cu", "1a", 0, 0, 0], ["Cu", "1b", 0, 0, 0.5], ["Cu", "2i", 0.3124, 0.3042, 0.1569], ["Cu", "2i", 0.3433, 0.3437, 0.6712], ["O", "2i", 0.0904, 0.0865, 0.2073], ["F", "2i", 0.014, 0.5935, 0.1742], ["F", "2i", 0.2347, 0.2069, 0.4922], ["F", "2i", 0.2995, 0.7109, 0.4876], ["F", "2i", 0.3612, 0.9698, 0.8625], ["F", "2i", 0.4595, 0.4773, 0.8455]], "relaxed_in": "r²SCAN", "starting_structure": "a calculated one from the Materials Project"}, "values": {"sites": {"Cu1": {"Vzz_1e21_V_per_m2": -15.4, "asymmetry": 0.5, "Vzz_axis": "at 89° to its shortest bond (to O)", "isotope": "63Cu", "quadrupole_coupling_size_MHz": 81.8, "highest_NQR_line_MHz": 42.6}, "Cu2": {"Vzz_1e21_V_per_m2": -5.87, "asymmetry": 0.68, "Vzz_axis": "towards a neighbouring O", "isotope": "63Cu", "quadrupole_coupling_size_MHz": 31.2, "highest_NQR_line_MHz": 16.8}, "Cu3": {"Vzz_1e21_V_per_m2": -16.0, "asymmetry": 0.44, "Vzz_axis": "at 82° to its shortest bond (to O)", "isotope": "63Cu", "quadrupole_coupling_size_MHz": 85.4, "highest_NQR_line_MHz": 44.0}, "Cu4": {"Vzz_1e21_V_per_m2": -17.8, "asymmetry": 0.09, "Vzz_axis": "at 90° to its shortest bond (to F)", "isotope": "63Cu", "quadrupole_coupling_size_MHz": 94.6, "highest_NQR_line_MHz": 47.4}, "O": {"Vzz_1e21_V_per_m2": -16.4, "asymmetry": 0.26, "isotope": "17O", "quadrupole_coupling_size_MHz": 10.2, "highest_NQR_line_MHz": 3.01}, "F1": {"Vzz_1e21_V_per_m2": 12.4, "asymmetry": 0.73}, "F2": {"Vzz_1e21_V_per_m2": 13.7, "asymmetry": 0.62}, "F3": {"Vzz_1e21_V_per_m2": 12.7, "asymmetry": 0.87}, "F4": {"Vzz_1e21_V_per_m2": 13.9, "asymmetry": 0.79}, "F5": {"Vzz_1e21_V_per_m2": 12.4, "asymmetry": 0.72}}}, "ground_state": {"method": "r²SCAN", "program": "dft", "energy_above_hull_meV_per_atom": 81, "magnetic_order": "antiferromagnetic"}, "notes_on_the_results": {"notes": ["By Löwdin's projections, Cu1's d orbitals hold 9.12 electrons, and dxy + dx²−y² − (dxz + dyz)/2 − dz² is −0.64, with z along the axis of Vzz; Cu3's d orbitals hold 9.18 electrons, and dxy + dx²−y² − (dxz + dyz)/2 − dz² is −0.63, with z along the axis of Vzz; Cu4's d orbitals hold 9.14 electrons, and dxy + dx²−y² − (dxz + dyz)/2 − dz² is −0.65, with z along the axis of Vzz. These counts move charge from anions to cations, so they compare only between sites with like neighbours, and to about 0.03 electron. A positive imbalance makes Vzz more positive, but uneven p orbitals, which aren't counted, often outweigh it.", "Where the asymmetry is near 1, Vzz's sign and axis say little.", "The remaining notes are on the crystal's structure and ground state.", "Another structure of this formula, one from the Materials Project in space group P-1 too but with its atoms arranged differently, lies 10 meV per atom below the crystal.", "Without a U, the gap in r²SCAN of a compound with moments on an open d shell can be several times too narrow."]}, "run_times": {"this_property": ["r²SCAN single point with electric field gradients (36 atoms, 240 k-points, spin-polarised): 6.1 min on 16 vCPUs (AMD EPYC).", "r²SCAN single point (36 atoms, 240 k-points, spin-polarised): 7.5 min on 16 vCPUs (AMD EPYC).", "Together these used 3.6 vCPU-hours."]}}